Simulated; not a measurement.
{"formula": "Sc3RhIn3Si2", "space_group": "P-62m", "property": "plasma frequency and Fermi velocity", "method": {"name": "r²SCAN", "program": "The DFT code and BoltzTraP2 26.3.1", "known_error": "In our tests on 28 metals, its plasma frequencies missed the measured ones by 13% in the median and were mostly too high, most of all in the magnets Fe and FeSn, at 1.7 and 2.6 times the measured."}, "notes": ["BoltzTraP2 interpolated the bands from 252 irreducible k-points. The sums over the Fermi surface are at 300 K, without spin–orbit coupling. The plasma frequency is Drude's, unscreened. All electrons are taken to have one mean free path λ, which isn't calculated. Correlations that make electrons heavier are left out."], "structure": {"cell": {"a": 6.992, "c": 4.114}, "sites": [["Sc", "3f", 0.4074, 0, 0], ["Rh", "1a", 0, 0, 0], ["In", "3g", 0.7471, 0, 0.5], ["Si", "2d", "1/3", "2/3", 0.5]], "relaxed_in": "r²SCAN", "starting_structure": "a calculated one from the Alexandria database"}, "values": {"plasma_frequency_eV": 2.81, "rms_fermi_velocity_1e5_m_per_s": 4.41, "resistivity_times_mean_free_path_1e-16_ohm_m2": 28.6, "lowest_plasma_frequency_eV": 2.77, "highest_plasma_frequency_eV": 2.87, "resistivity_times_mean_free_path_along_best_axis_1e-16_ohm_m2": 23.9, "resistivity_times_mean_free_path_along_worst_axis_1e-16_ohm_m2": 31.7}, "ground_state": {"method": "r²SCAN", "program": "dft", "energy_above_hull_meV_per_atom": 114, "magnetic_order": "none"}, "notes_on_the_results": {"notes": ["The plasma frequency is 2.77 eV in the ab plane and 2.87 along c, with a root mean square of 2.81. On their own k-mesh, these sums have 0.30 states per eV and atom at the Fermi level.", "The resistivity times λ is 31.7 × 10⁻¹⁶ Ω m² in the ab plane and 23.9 along c, with a harmonic mean of 28.6."]}, "run_times": {"this_property": ["r²SCAN single point with band energies (9 atoms, 360 k-points, bands at 48 k-points): 30 s on 4 vCPUs (Intel Xeon).", "r²SCAN single point with band energies, 4 runs (9 atoms, 360 k-points): from 14 s (bands at 252 k-points) to 30 s (bands at 320 k-points) on 16 vCPUs (Intel Xeon), summing to 90 s.", "BoltzTraP2, band interpolation and Boltzmann transport, 3 runs (9 atoms, 6 bands): from 3 s (48 irreducible k-points) to 6 s (252 irreducible k-points) on 4 vCPUs (AMD EPYC), summing to 13 s.", "Together these used 27 vCPU-minutes."]}}